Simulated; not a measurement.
{"formula": "Rb2Pd3S4", "space_group": "Fddd", "property": "elastic stiffness", "method": {"name": "r²SCAN, from the stresses under strains of about 1% with the atoms relaxed, at 0 K", "program": "dft", "known_error": "In our tests of r²SCAN on semiconductors and insulators without moments, the bulk modulus was typically 6% from the measured one (167 crystals), and the shear modulus 4%, mostly too high (57)."}, "notes": ["The constants are the independent ones, in Voigt's notation, with x along a and y in the plane of a and b.", "The first three moduli are a polycrystal's, as Hill's means of Reuss's and Voigt's bounds, and they give the sound speeds and the Debye temperature. The hydrostatic bulk modulus is a single crystal's, in the limit of zero pressure. The minimum conductivity is Cahill's estimate of what vibrations alone would carry in the same solid fully disordered, at high temperature, and isn't the crystal's.", "An elastically stable crystal can still have unstable vibrations.", "The remaining notes are on the crystal's structure and ground state.", "The gap in r²SCAN is typically 20 to 30% too narrow, by our tests."], "structure": {"origin_choice": 2, "cell": {"a": 6.156, "b": 10.805, "c": 27.037}, "sites": [["Rb", "16g", 0.125, 0.125, 0.5459], ["Pd", "8a", 0.125, 0.125, 0.125], ["Pd", "16g", 0.125, 0.125, 0.3745], ["S", "32h", 0.1215, 0.2909, 0.0682]], "relaxed_in": "r²SCAN", "starting_structure": "a calculated one from the Materials Project"}, "values": {"bulk_modulus_GPa": 26.3, "shear_modulus_GPa": 10.8, "young_modulus_GPa": 28.6, "poisson_ratio": 0.32, "elastically_stable": true, "elastic_constants_GPa": {"C11": 60.2, "C12": 35.7, "C13": 13.7, "C22": 57.7, "C23": 12.3, "C33": 26.9, "C44": 8.5, "C55": 8.0, "C66": 13.1}, "density_g_per_cm3": 4.57, "hydrostatic_bulk_modulus_GPa": 22.9, "bulk_modulus_bounds_GPa": [22.9, 29.8], "shear_modulus_bounds_GPa": [10.2, 11.5], "universal_anisotropy_index": 0.91, "bulk_over_shear_modulus": 2.43, "young_moduli_along_x_y_z_GPa": [36.6, 35.8, 23.3], "linear_compressibilities_along_x_y_z_per_TPa": [5.03, 7.58, 31.1], "longitudinal_sound_speed_km_per_s": 2.99, "transverse_sound_speed_km_per_s": 1.54, "mean_sound_speed_km_per_s": 1.73, "debye_temperature_K": 176, "minimum_lattice_thermal_conductivity_W_per_m_K": 0.4}, "ground_state": {"method": "r²SCAN", "program": "dft", "energy_above_hull_meV_per_atom": 0, "magnetic_order": "none"}, "run_times": {"this_property": ["r²SCAN relaxation in a fixed cell for the elastic constants, 7 runs (18 atoms, 48 k-points): from 7 s (2 steps) to 26 s (4 steps) on 16 vCPUs, summing to 97 s."]}}